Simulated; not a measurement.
{"series": "Al(N(CH3)2)2Br* → Al(N(CH3)2)2* + Br*, on the clean faces of conductors", "what_changes": "the face", "about": "These values are gathered from the members' own records, and the series may have further members that aren't given here. A pair of members is compared in the methods that have both. The methods disagree on it if two put it in opposite orders, each by more than any stated margin, and it's otherwise too close to tell if one is within that margin. Signs are counted likewise. A percentage is null where the mean size is within the margin. Agreement between methods doesn't show that they're right.", "quantities": [{"quantity": "the reaction's energy, in eV", "methods_and_checks": ["Plane-wave PAW DFT. rev-vdW-DF2 made the structures and vibrations, from starts that learned potentials proposed, and r²SCAN+rVV10, optB88-vdW and RPBE are single points on those structures. optB88-vdW is close kin to rev-vdW-DF2, so their agreement shows little, and RPBE has no dispersion, so it binds large fragments too weakly. A star marks what is adsorbed. Each fragment is alone in its cell on a clean face, where a film that grows is crowded and rough. Energies are electronic, with no zero-point energy unless they say so. Against 9 binding energies of H, O and small molecules on Ru, Rh and Ir, derived from measurements, the mean absolute error was 0.33 eV (29% of the mean size) in rev-vdW-DF2, 0.49 (43%) in r²SCAN+rVV10, 0.33 (29%) in optB88-vdW and 0.29 (25%) in RPBE. In rev-vdW-DF2, all of them were too strong. RPBE's error is mostly that of NH₃ and two alkanes, which it binds too weakly or not at all. In rev-vdW-DF2, 7 differences between them of over 0.2 eV (0.61 on average) were 25% off, and 100% had the right sign. So rev-vdW-DF2 missed our pass mark (0.2 eV and 25%, with differences under 50% off and 85% right in sign). Trends between faces are barely tested. No measured case had a halogen, a precursor or a large ligand, or was on Mo or a compound. In all 26 whole reactions that were checked against tabulated enthalpies (of metal halides, carbonyls and RuO₄), all four methods put the way from the gaseous precursor to the film too far uphill, by a mean 1.6 to 1.9 eV a molecule (47% to 57% of the mean size). Their spread doesn't show this error, and how it's shared among the steps is unknown."], "members": [{"member": "Al₃Sc(111)", "rev-vdW-DF2": -0.04, "r²SCAN+rVV10": -0.01, "optB88-vdW": 0.01, "RPBE": -0.31}, {"member": "Al₃Ta(110)", "rev-vdW-DF2": 0.56, "r²SCAN+rVV10": 0.66, "optB88-vdW": 0.6, "RPBE": 0.32}, {"member": "Al₃Ti(110)", "rev-vdW-DF2": 0.24, "r²SCAN+rVV10": 0.29, "optB88-vdW": 0.28, "RPBE": 0.04}, {"member": "D0₂₃-ZrAl₃(110)", "rev-vdW-DF2": 0.01, "r²SCAN+rVV10": 0.06, "optB88-vdW": 0.06, "RPBE": -0.2}, {"member": "γ-TiAl(110)", "rev-vdW-DF2": 0.24, "r²SCAN+rVV10": 0.31, "optB88-vdW": 0.28, "RPBE": 0.08}], "agreement": {"margin": 0.05, "all methods but RPBE": {"on_each_member's_sign": {"agree": 3, "disagree": 0, "too_close_to_tell": 2}, "on_each_pair's_order": {"agree": 8, "disagree": 0, "too_close_to_tell": 2}}, "all methods": {"on_each_member's_sign": {"agree": 2, "disagree": 1, "too_close_to_tell": 2}, "on_each_pair's_order": {"agree": 8, "disagree": 0, "too_close_to_tell": 2}}, "r²SCAN+rVV10 against rev-vdW-DF2": {"on_each_member's_sign": {"agree": 3, "disagree": 0, "too_close_to_tell": 2}, "on_each_pair's_order": {"agree": 8, "disagree": 0, "too_close_to_tell": 2}, "mean_difference": 0.06, "mean_absolute_difference_as_percent_of_the_mean_size": 27.5, "mean_absolute_difference_in_changes_between_members_as_percent_of_their_mean_size": 11.2}, "optB88-vdW against rev-vdW-DF2": {"on_each_member's_sign": {"agree": 3, "disagree": 0, "too_close_to_tell": 2}, "on_each_pair's_order": {"agree": 8, "disagree": 0, "too_close_to_tell": 2}, "mean_difference": 0.044, "mean_absolute_difference_as_percent_of_the_mean_size": 20.2, "mean_absolute_difference_in_changes_between_members_as_percent_of_their_mean_size": 2.1}, "RPBE against rev-vdW-DF2": {"on_each_member's_sign": {"agree": 2, "disagree": 0, "too_close_to_tell": 3}, "on_each_pair's_order": {"agree": 8, "disagree": 0, "too_close_to_tell": 2}, "mean_difference": -0.216, "mean_absolute_difference_as_percent_of_the_mean_size": 99.1, "mean_absolute_difference_in_changes_between_members_as_percent_of_their_mean_size": 18.2}}}, {"quantity": "the barrier, as the rise from the reactants to the highest of them, the top and the products, in eV", "methods_and_checks": ["Plane-wave PAW DFT. rev-vdW-DF2 made the structures and vibrations, from starts that learned potentials proposed, and r²SCAN+rVV10, optB88-vdW and RPBE are single points on those structures. optB88-vdW is close kin to rev-vdW-DF2, so their agreement shows little, and RPBE has no dispersion, so it binds large fragments too weakly. A star marks what is adsorbed. Each fragment is alone in its cell on a clean face, where a film that grows is crowded and rough. Energies are electronic, with no zero-point energy unless they say so. Against 15 barriers of small molecules on Ru, Rh, Ir and NiAl, derived from measurements (three are those of functionals that match molecular beams, one of them RPBE), the mean absolute error was 0.41 eV (46% of the mean size) in rev-vdW-DF2, 0.50 (55%) in r²SCAN+rVV10, 0.35 (39%) in optB88-vdW and 0.16 (18%) in RPBE. On average rev-vdW-DF2 put the 7 from the gas 0.56 eV (77%) too low, the 5 splittings on the surface 0.29 eV (31%) too low and the 3 recombinations 0.28 eV (22%) too high. In rev-vdW-DF2, 29 differences between them of over 0.2 eV (0.87 on average) were 58% off, and 86% had the right sign. So rev-vdW-DF2 missed our pass mark (0.2 eV and 25%, with differences under 50% off and 85% right in sign). RPBE met it. Trends between faces are barely tested. No measured case had a halogen, a precursor or a large ligand, or was on Mo or a silicide. In all 26 whole reactions that were checked against tabulated enthalpies (of metal halides, carbonyls and RuO₄), all four methods put the way from the gaseous precursor to the film too far uphill, by a mean 1.6 to 1.9 eV a molecule (47% to 57% of the mean size). Their spread doesn't show this error, and how it's shared among the steps is unknown."], "members": [{"member": "Al₃Sc(111)", "rev-vdW-DF2": 0.27, "r²SCAN+rVV10": 0.35, "optB88-vdW": 0.3, "RPBE": 0.18}, {"member": "Al₃Ta(110)", "rev-vdW-DF2": 0.56, "r²SCAN+rVV10": 0.66, "optB88-vdW": 0.6, "RPBE": 0.4}, {"member": "Al₃Ti(110)", "rev-vdW-DF2": 0.31, "r²SCAN+rVV10": 0.38, "optB88-vdW": 0.34, "RPBE": 0.28}, {"member": "D0₂₃-ZrAl₃(110)", "rev-vdW-DF2": 0.18, "r²SCAN+rVV10": 0.24, "optB88-vdW": 0.22, "RPBE": 0.15}, {"member": "γ-TiAl(110)", "rev-vdW-DF2": 0.31, "r²SCAN+rVV10": 0.38, "optB88-vdW": 0.33, "RPBE": 0.29}], "agreement": {"margin": 0.05, "all methods but RPBE": {"on_each_member's_sign": {"agree": 5, "disagree": 0}, "on_each_pair's_order": {"agree": 7, "disagree": 0, "too_close_to_tell": 3}}, "all methods": {"on_each_member's_sign": {"agree": 5, "disagree": 0}, "on_each_pair's_order": {"agree": 6, "disagree": 0, "too_close_to_tell": 4}}, "r²SCAN+rVV10 against rev-vdW-DF2": {"on_each_member's_sign": {"agree": 5, "disagree": 0}, "on_each_pair's_order": {"agree": 7, "disagree": 0, "too_close_to_tell": 3}, "mean_difference": 0.076, "mean_absolute_difference_as_percent_of_the_mean_size": 23.3, "mean_absolute_difference_in_changes_between_members_as_percent_of_their_mean_size": 11.2}, "optB88-vdW against rev-vdW-DF2": {"on_each_member's_sign": {"agree": 5, "disagree": 0}, "on_each_pair's_order": {"agree": 7, "disagree": 0, "too_close_to_tell": 3}, "mean_difference": 0.032, "mean_absolute_difference_as_percent_of_the_mean_size": 9.8, "mean_absolute_difference_in_changes_between_members_as_percent_of_their_mean_size": 6.2}, "RPBE against rev-vdW-DF2": {"on_each_member's_sign": {"agree": 5, "disagree": 0}, "on_each_pair's_order": {"agree": 6, "disagree": 0, "too_close_to_tell": 4}, "mean_difference": -0.066, "mean_absolute_difference_as_percent_of_the_mean_size": 20.2, "mean_absolute_difference_in_changes_between_members_as_percent_of_their_mean_size": 42.5}}}]}